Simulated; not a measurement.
{"formula": "K3Ca2NpO6", "space_group": "C2/m", "property": "refractive index and optical absorption", "method": {"name": "r²SCAN by independent particles, moved to HSE06's gap, without excitons, local fields, phonons or spin–orbit coupling", "program": "dft", "known_error": "We have no test on magnets, and in our tests on 54 other crystals with direct gaps over 1.2 eV, it missed the refractive index measured below the gap by 3% on average."}, "notes": ["Spin–orbit coupling, which is left out, splits a partly filled f shell, and may change the gap and this spectrum markedly.", "The onsets share the error of HSE06's gap. We have no test on such magnets, and in our tests on four magnetic dioxides of actinides HSE06 missed the measured gap by 0.3 eV on average.", "Coordinates of k are in the reciprocal axes of the conventional cell.", "The remaining notes are on the crystal's structure and ground state.", "A partly filled 5f shell has several states in r²SCAN, and a calculation can end in one that is up to 0.1 eV per atom above the lowest, with another gap and another ranking of the magnetic orders.", "The ground state's moments on neptunium are the spins alone, without the orbital moments that spin–orbit coupling brings. The real moments on neptunium, and their order, may be quite different, or they may vanish.", "r²SCAN puts the filled 5f levels of neptunium too high and the empty ones too low, so the real gap may be much wider than r²SCAN's, as it was by 1.5 to 2 eV in our tests of three dioxides.", "With spin–orbit coupling a gap in r²SCAN is usually too narrow, so it needn't be nearer the real one than the gap without.", "r²SCAN can choose the wrong magnetic order, or give one to a crystal that really has none."], "caution": "Some of these results are doubtful; see the notes after them.", "structure": {"cell": {"a": 6.02, "b": 10.383, "c": 6.465, "beta": 107.85}, "sites": [["K", "2a", 0, 0, 0], ["K", "4g", 0, 0.328, 0], ["Ca", "4h", 0, 0.1667, 0.5], ["Np", "2d", 0, 0.5, 0.5], ["O", "4i", 0.2577, 0, 0.6878], ["O", "8j", 0.2173, 0.3477, 0.6891]], "relaxed_in": "r²SCAN", "starting_structure": "a calculated one from the Alexandria database"}, "values": {"refractive_index_at_long_wavelengths": 1.79, "electronic_permittivity": 3.19, "refractive_index_at_589_nm": 1.81, "refractive_index_at_589_nm_by_polarisation": {"nearly perpendicular to the ab plane": 1.78, "at 7° from a": 1.83, "along b": 1.84}, "birefringence_at_long_wavelengths": 0.055, "birefringence_at_589_nm": 0.061, "abbe_number": 39, "onset_of_direct_absorption_at_1_per_μm_eV": 3.44, "onset_above_band_gap_eV": 0.32, "onset_of_direct_absorption_at_10_per_μm_eV": 5.58, "direct_absorption_at_589_nm_per_μm": 0, "efficiency_of_an_ideal_solar_cell_0.5_μm_thick_by_direct_absorption_percent": 0.9}, "ground_state": {"method": "r²SCAN", "program": "dft", "energy_above_hull_meV_per_atom": 0, "magnetic_order": "ferromagnetic", "kind_of_order_is_decided_in_this_method": false}, "notes_on_the_results": {"notes": ["Every transition is moved up by 2.02 eV, which makes the least direct gap 3.22 eV, as in HSE06. The band gap in HSE06 is 3.12 eV, and without phonons nothing is absorbed between the two.", "The transition across r²SCAN's least direct gap, at the zone-boundary point k = (0, 0, 0.5), is forbidden or nearly so: its Kane energy 2|p|²/m is under 0.01 eV. No transition at that point up to 3.0 eV higher has a mean Kane energy of 1 eV.", "Some polarisation reaches 1 per μm at 3.27 eV, and each has done so by 3.50 eV. But they don't all reach it at once until 5.56 eV.", "Up to 10 eV, the mean ε₂, smoothed by 0.1 eV, has peaks of 1.8 at 6.0 eV, 4.0 at 7.7 eV and 3.1 at 8.5 eV.", "Sunlight (AM1.5G) offers 1.3 mA/cm² above the band gap of 3.12 eV, of which a film 500 nm thick on a mirror, with no reflection at its front, absorbs 0.4 by direct transitions. With only the radiative loss of a perfect absorber with that gap, a film's efficiency would be 0.9%. That is as uncertain as the absorption near the edge.", "The shift exceeds the gap that it corrects, so the strength of the absorption near the edge is uncertain. Where that absorption is strong, the index is uncertain too, even at long wavelengths. In a magnet one shift for all transitions is crude, and those within an ion's own shell, which colour many such crystals, are missing. With Np, spin–orbit coupling could lower the edge by anything from almost nothing to about 1.2 eV, and no value from this spectrum is corrected for that. If p, d or f levels of Np form a band edge, spin–orbit coupling mixes them, which can brighten a weak or forbidden transition, though not one that parity forbids, and can shrink the spread between polarisations. r²SCAN misplaces the f levels of Np, so the transitions from or to them are unreliable.", "The remaining notes are on the crystal's structure and ground state.", "The magnetic order is undecided, since the lowest states are too close to rank with confidence."]}, "run_times": {"this_property": ["HSE06 single point with band energies, 2 runs (12 atoms, 36 k-points, bands at 4 k-points, spin-polarised): 4.0 min each on 16 vCPUs (AMD EPYC).", "PBEsol+U single point, 2 runs (12 atoms, 18 k-points, spin-polarised): 6 to 11 s each on 4 vCPUs (AMD EPYC).", "PBEsol+U search for the lowest filling of the orbitals (12 atoms, 18 k-points, spin-polarised, light settings): 24 s on 4 vCPUs (AMD EPYC).", "r²SCAN single point with independent-particle optics, 2 runs (12 atoms, 192 k-points, spin-polarised): 43 s (1 k-point for the optics, 39 empty bands) and 3.6 min (62 empty bands, k·p interpolation between the k-points) on 16 vCPUs (AMD EPYC).", "Together these used 3.3 vCPU-hours."]}}